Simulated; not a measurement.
{"formula": "SrLa2S2F4", "space_group": "I4/mmm", "property": "point defect", "of": {"defect": "Zr on La's site"}, "method": {"name": "r²SCAN supercell at one k-point, searched from several starting structures in PBEsol, relaxed in VASP, given its energies by single points in our DFT code, corrected for its size, and set against HSE06's band edges", "program": "VASP 6.6.1 for the supercells' structures, with our DFT code for their energies, our DFT code for the band edges and the permittivity, and pydefect 0.10.1 for the correction", "known_error": "Twenty donors' levels were 0.15 eV from measured ones on average, but the seven deeper than 0.1 eV were 0.4 off and the worst 1.4; formation energies were 0.5 eV off for Schottky and Frenkel pairs, nearly all in halides, and a like calculation of neutral oxygen vacancies was 0.8 eV off. All those tests but the oxygen vacancies' had VASP's energies for the supercells, and not our DFT code's. The cells weren't relaxed again in our DFT code, which would usually change the energies only slightly. A capture's relaxation and emission peak are more sensitive to that."}, "notes": ["Charges from +1 to −1 were calculated, in a supercell of 81 atoms whose images lie 12.2 Å apart. There, at one mean-value k-point, away from Γ, VASP relaxed 13 defect structures with PBEsol, and then, with r²SCAN, the best at each charge that the defect held. A relaxation stops, often at its first step in the second functional, once it is predicted to gain under 4 meV more in the first or 8 meV in the second, and that gain is counted. One that runs out of steps may have up to 50 meV left. The size correction (after Kumagai and Oba) uses a static permittivity of 11.3 to 14.9 by axis.", "The remaining notes are on the crystal's structure and ground state.", "The gap in r²SCAN is typically 20 to 30% too narrow, by our tests."], "caution": "Some of these results are doubtful; see the notes after them.", "structure": {"cell": {"a": 4.062, "c": 19.747}, "sites": [["Sr", "2a", 0, 0, 0], ["La", "4e", 0, 0, 0.345], ["S", "4e", 0, 0, 0.1966], ["F", "8g", 0, 0.5, 0.0726]], "relaxed_in": "r²SCAN", "starting_structure": "a calculated one, made by putting other elements into a structure from the Materials Project or the Crystallography Open Database and relaxing it with the learned potential PET-OMat"}, "values": {"host_band_gap_eV": 2.75, "stable_charges": [1, 0], "further_charges_may_be_stable": true, "transition_levels": [{"charges": "+1/0", "above_valence_band_eV": 2.15, "below_conduction_band_eV": 0.59, "kind": "electron localised at the defect"}], "formation_energy_with_fermi_level_at_valence_band_top_eV": {"+1": -1.25, "0": 0.91}, "formation_energy_with_fermi_level_in_mid_gap_eV": 0.12, "growth_for_these_energies": {"favours_the_defect": "most", "chemical_potentials_from_elements_at_0_K_eV": {"Zr": -2.34, "La": -4.22}, "in_equilibrium_with": ["solid LaSF from the Materials Project", "solid Zr₂S₃ (structure by analogy)", "solid La₂SF₄ from OQMD"]}, "unpaired_electrons": {"+1": 0, "0": 1}, "capture_of_a_carrier": {"charge_before": 0, "captures": "hole", "zero_phonon_line_eV": 2.16, "relaxation_energy_eV": 0.53, "mean_phonon_energy_meV": 34, "huang_rhys_factor": 15.5, "classical_barrier_to_nonradiative_capture_eV": 1.25, "emission_peak_if_radiative_eV": 1.63, "emission_width_at_300_K_eV": 0.42}}, "ground_state": {"method": "r²SCAN", "program": "our DFT code", "energy_above_hull_meV_per_atom": 1, "magnetic_order": "none"}, "notes_on_the_results": {"notes": ["Aligned by the mean electrostatic potential, HSE06's valence-band top lies 0.33 eV below r²SCAN's, and its conduction-band bottom 0.18 eV above r²SCAN's, whose gap is 2.24 eV with the supercell's settings. Unless it is said below, a deep level stays put while those edges move, so its depth changes by that edge's shift.", "The formation energies and levels are from single points in our DFT code with r²SCAN, at the same k-point, on the structures that VASP relaxed: the perfect cell's and the defect's at charges of +1, 0 and −1, and also as the trapped electron distorts it. The elements' energies are our DFT code's too, as the chemical potentials are. The structures, the spins, the orbitals that decide which states count and the relaxation that follows a capture are VASP's. So are r²SCAN's own gap and band edges above, and the energy by which the perfect crystal traps a carrier, which therefore compares only roughly with the energies here.", "At the level (+1/0) the electron is localised on a single Zr (one with 1 F and 5 S neighbours). Its energy is taken from the orbital that it fills, in the distorted cell with that orbital empty, since r²SCAN would spread it out, and moves with the conduction-band bottom from r²SCAN to HSE06. It isn't known whether the defect can turn negative, since no starting structure put a second electron into the first one's distortion.", "At a charge of +1, it has 1 F at 2.13 Å and 5 S at 2.53 to 2.62 Å, where La had 4 F at 2.60 Å and 5 S at 2.93 to 2.99 Å (of which 3 F are now 3.54 to 3.78 Å away), and lies 0.5 Å off the site, and one F atom has moved 1.4 Å towards the defect's site. At a charge of 0 the defect has the localised electron. 62% of its orbital is on one Zr. The Zr's bond to F, of 2.13 Å, hardly changes, and its 5 bonds to S, of 2.53 to 2.62 Å, lengthen by between 0.02 and 0.11 Å.", "At a charge of 0 the defect can capture a hole from the valence-band top, which frees 2.16 eV. The atoms then move, by 1.7 amu^½ Å in mass-weighted distance, and give 0.53 eV to phonons, so the emission peaks at 1.63 eV. Of that relaxation, 0.29 eV is the correction for the cell's size, mostly for the ions' polarisation beyond it. The motion and its forces are only those within the cell. By the forces that set off that motion, the phonons' mean energy is 34 meV, and so the Huang–Rhys factor is 16. That makes the band 0.32 eV wide at half its height in the cold, and 0.42 eV at 300 K. The two states' parabolas cross 1.2 eV up, which is the classical barrier to capture without light. Any error in HSE06's gap passes into these energies. Stiff modes rule the phonons' mean energy, so the Huang–Rhys factor is a lower bound. This isn't the light of a transition within Zr's own d or f shells, which wasn't calculated. The hole is taken from its band's edge, though by this method it first traps itself in this crystal, by 0.34 eV, which would lower the zero-phonon line by as much. In our tests in GaN, this method's emission peaks were 0.15 to 0.9 eV too low.", "Where Zr has a partly filled d or f shell, its levels are less sure, since r²SCAN misplaces such a shell. Much of the conduction-band bottom lies on La, whose 4f levels r²SCAN misplaces, so the defect's levels are less sure than usual. At a charge of −1 the extra electrons spread widely from each of the search's usual starting structures that settled in PBEsol, whose conduction band lies too low. So four distorted starting structures were relaxed again at a k-point where that band lies 0.61 eV higher. None gave a settled structure with those electrons localised in the gap. A DX centre isn't ruled out.", "F₂ is taken as no richer than at 1000 K and 1 bar, and all else is at 0 K. With the Fermi level less than 1.25 eV above the valence-band top its energy is below zero, so it would form until it had pushed the Fermi level back.", "Only the nearest neighbours are listed, so longer bonds may be left out. HSE06 often makes so wide a gap too narrow, by a few tenths of an eV or, in the widest, by over 2 eV, so levels may lie further from one edge or both than is given, and one just inside the true gap may be missed. The edges' error also passes into the formation energies of charged states, and of those with a shallow or localised carrier."]}, "run_times": {"this_property": ["Our DFT code, r²SCAN single point (9 atoms, 64 k-points): 6 s on 4 vCPUs (Intel Xeon).", "Our DFT code, HSE06 single point with band energies (9 atoms, 64 k-points, bands at 1 k-point): 9.2 min on 16 vCPUs (Intel Xeon).", "Our DFT code, r²SCAN single point with band energies (9 atoms, 147 k-points, bands at 4 k-points): 8 s on 4 vCPUs (Intel Xeon).", "Our DFT code, r²SCAN DFPT Γ-point phonons, permittivity and Born charges with their ground state (9 atoms, 100 k-points, further k-points of its own for the field's response): 20 s on 16 vCPUs (AMD EPYC).", "pydefect, finite-size charge corrections, 18 runs: 2 to 5 s each on 4 vCPUs, summing to 51 s.", "Our DFT code, r²SCAN single point, 5 runs (81 atoms, 1 k-point): from 31 s (charged cell) to 3.4 min (spin-polarised) on 4 vCPUs (Intel Xeon), summing to 8.7 min.", "Our DFT code, r²SCAN single point with band energies (9 atoms, 147 k-points, bands at 19 k-points): 21 s on 4 vCPUs (Intel Xeon).", "Its runs, timed or not, include those on the perfect crystal, and any on an element, but not those behind its hull of competing phases."]}}